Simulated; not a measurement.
{"formula": "Sn4Sb3", "space_group": "R-3m", "property": "Mössbauer parameters", "of": {"nucleus": "119Sn"}, "method": {"name": "r²SCAN+rVV10", "program": "dft", "known_error": "In our tests its isomer shifts missed 27 measured ones by 0.12 mm/s on average, and its splittings were typically a quarter off, and too large for tin(II)."}, "notes": ["The parameters are for atoms at rest. Velocities are for the γ ray of 23.87 keV. The splitting has the sign of eQVzz, for the excited level's tabulated quadrupole moment Q of −132 mb (Stone, IAEA, INDC(NDS)-0833, 2021). A site's number counts its element's sites in the structure's order.", "The isomer shift is against CaSnO₃ or SnO₂, from the density at the nucleus by a straight line that is fitted to the measured shifts of 27 sites. How well it ranks similar crystals hasn't been tested.", "Spin–orbit coupling is left out, which can move the gradients at and beside Sn and Sb. In our tests it moved some heavy elements' by next to nothing, and Bi's in Bi₂Se₃ by over half."], "caution": "Some of these results are doubtful; see the notes after them.", "values": {"sites": {"Sn1": {"isomer_shift_mm_per_s": 2.55, "quadrupole_splitting_mm_per_s": 0.25, "Vzz_1e21_V_per_m2": -3.01, "asymmetry": 0, "Vzz_axis": "along c"}, "Sn2": {"isomer_shift_mm_per_s": 2.83, "quadrupole_splitting_mm_per_s": -0.05}}, "mean_isomer_shift_mm_per_s": 2.69}, "structure": {"cell": {"a": 4.333, "c": 37.492}, "sites": [["Sn", "6c", 0, 0, 0.1394], ["Sn", "6c", 0, 0, 0.2875], ["Sb", "3a", 0, 0, 0], ["Sb", "6c", 0, 0, 0.4307]], "relaxed_in": "r²SCAN+rVV10", "starting_structure": "a calculated one from the Alexandria database"}, "ground_state": {"method": "r²SCAN+rVV10", "program": "dft", "energy_above_hull_meV_per_atom": 6, "magnetic_order": "none"}, "notes_on_the_results": {"notes": ["At Sn1, a coarser mesh of k-points changes the quadrupole splitting by 0.01 mm/s.", "At Sn2, a coarser mesh of k-points changes the quadrupole splitting by 0.02 mm/s.", "So its gradient, in 10²¹ V/m², isn't given as a value: Vzz = +0.61 along c and η = 0.", "By Löwdin's projections, Sn1's valence shell holds 1.59 s and 2.38 p electrons, of which the p orbital along the axis of Vzz holds 0.83 electrons, and the two across it 0.78 each on average; Sn2's valence shell holds 1.69 s and 2.21 p electrons, of which the p orbital along the axis of Vzz holds 0.73 electrons, and the two across it 0.74 each on average. These counts move charge from anions to cations, so they compare only between sites with like neighbours, and to about 0.03 electron. In our tests an imbalance of under 0.2 electron followed the gradient poorly. In a few test crystals an s electron was worth about +3.6 mm/s of shift, and a p electron −0.4."]}, "run_times": {"this_property": ["r²SCAN+rVV10 single point with electric field gradients, 2 runs (7 atoms): 8 s (1,024 k-points) and 12 s (2,000 k-points) on 16 vCPUs (AMD EPYC).", "r²SCAN+rVV10 single point (7 atoms, 432 k-points): 20 s on 4 vCPUs (AMD EPYC).", "Together these used 6.7 vCPU-minutes."]}}